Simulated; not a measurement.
{"formula": "MgAg2In", "space_group": "Fm-3m", "property": "dilute substitutional solute", "of": {"solute": "Al"}, "method": {"name": "r²SCAN supercell, relaxed in a fixed cell and corrected for its strain", "program": "dft", "known_error": "In pure non-magnetic metals, plain r²SCAN missed 22 measured heats of solution by 0.13 eV on average and up to 0.5, 32 changes of volume by 0.6 Å³ and up to 3.8, with transition metals' the worst, and 18 bindings with a vacancy by 0.07 eV and up to 0.2, and all three heats at saturation were 0.3 to 0.7 eV too high; no compound was checked."}, "notes": ["One atom of Al took the place of one of In or Mg or Ag in a supercell of 48 atoms that repeats every 9.5 Å, and the atoms were relaxed in the fixed cell. Each of three unlike sites was calculated."], "values": {"replaces": "In", "heat_of_solution_from_its_element_eV": -0.17, "chemical_potential_of_the_replaced_atom_for_that_heat_from_its_element_eV": -0.15, "heat_of_solution_at_saturation_eV": -0.02, "change_of_volume_Å3_per_solute_atom": -7.2}, "structure": {"cell": {"a": 6.69}, "sites": [["Mg", "4a", 0, 0, 0], ["Ag", "8c", 0.25, 0.25, 0.25], ["In", "4b", 0.5, 0.5, 0.5]], "relaxed_in": "r²SCAN", "starting_structure": "a calculated one from the Materials Project"}, "ground_state": {"method": "r²SCAN", "program": "dft", "energy_above_hull_meV_per_atom": 0, "magnetic_order": "none"}, "notes_on_the_results": {"notes": ["Its heat of solution on In is −0.17 eV, counted from fcc Al (space group Fm-3m), so dissolving it gives off heat. That is for the growth of the host that favours the solute most, with a chemical potential, counted from the element at 0 K, of −0.15 eV for In, in equilibrium with solid Mg₃Ag₇In₂ from Alexandria and solid Mg₅Ag₆In from Alexandria. The heat would be 0.52 eV on Mg and 0.79 eV on Ag, in the growth that favours each. So those differences needn't be site preferences. The Al prefers the site of In to that of Mg by 0.77 eV where the host is grown poorest in In, the site of In to that of Mg by 0.61 eV where it is poorest in Mg, and the site of In to that of Mg by 0.73 eV where it is poorest in Ag. At saturation the heat on In is −0.02 eV, with chemical potentials, counted from the elements at 0 K, of −0.02 eV for Al and −0.02 eV for In, in equilibrium with solid MgAg₂Al from the Materials Project. With little or no cost even then, it may dissolve far beyond the dilute limit, or form a compound that isn't listed.", "With the Al on In, relaxing moves the nearest atoms: 8 Ag by 0.14 Å inwards; 6 Mg by 0.03 Å outwards. The Al stays on the site, and as nearest neighbours has 8 Ag at 2.75 Å and 6 Mg at 3.37 Å. By the cell's stress and the host's bulk modulus, each atom of Al would shrink the crystal by 7.2 Å³, or 38% of a mean atom's volume. This state has no moments, and no run started with one on the solute.", "On Mg the Al would change the volume by −2.0 Å³, and has 8 Ag at 2.79 Å and 6 In at 3.41 Å. On Ag it would change the volume by +2.4 Å³, and has 4 In at 2.89 Å, 4 Mg at 2.97 Å and 6 Ag at 3.34 Å.", "No site between the atoms was calculated. Each cell was relaxed again after the Al had been pushed 0.3 Å off its place, so that no symmetry could hold it. That gained no more than 0.02 eV. A lower form may still have been missed. Zero-point motion and the entropy of vibrations are left out."]}, "run_times": {"this_property": ["Choice of a supercell: 2 s on 16 vCPUs (AMD EPYC).", "r²SCAN single point, 3 runs (4 atoms, 12×12×12 k-mesh): 7 s each on 4 vCPUs (AMD EPYC), summing to 21 s.", "r²SCAN single point, 6 runs (48 atoms): from 28 s (18 k-points, spin-polarised) to 2.0 min (144 k-points) on 16 vCPUs (AMD EPYC), summing to 6.1 min.", "r²SCAN relaxation in a fixed cell, 9 runs (48 atoms, 18 k-points): from 21 s (5 steps) to 65 s (6 steps) on 16 vCPUs (AMD EPYC), summing to 5.5 min.", "Together these used 3.1 vCPU-hours.", "Its runs, timed or not, include those on the perfect crystal, but not any shared ones behind its elements' energies and its competing phases."]}}